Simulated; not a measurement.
{"formula": "MoNi5Pt6", "space_group": "Immm", "property": "Bader charges", "method": {"name": "r²SCAN, with Bader's analysis of the density", "program": "our DFT code", "known_error": "In our tests on over 100 crystals, our DFT code's and VASP's mean charges of an element differed by 0.01 e in the median, and by about 0.3 e at most, in perchlorates, where our DFT code's match a calculation with all the electrons."}, "notes": ["Sites are numbered by element in the order of the structure's list, and are given only where an element's atoms differ by 0.05 e or more.", "A Bader charge is not an oxidation state: in a salt it's usually smaller, and in an alloy it also counts how the atoms share the space.", "Our own script averages the atoms' charges, and gives any maximum of the density on a bond between two like atoms of a non-metal or metalloid to those atoms.", "Electrons between the atoms, as in an electride, count as an atom's unless the density has a maximum there.", "The values leave out spin–orbit coupling.", "The remaining notes are on the crystal's structure and ground state.", "r²SCAN can give a metal moments that are too large, or that the real one lacks, and can choose the wrong order."], "structure": {"cell": {"a": 3.824, "b": 7.294, "c": 11.552}, "sites": [["Mo", "2a", 0, 0, 0], ["Ni", "2d", 0.5, 0, 0.5], ["Ni", "4i", 0, 0, 0.3314], ["Ni", "4j", 0.5, 0, 0.1587], ["Pt", "4h", 0, 0.2436, 0.5], ["Pt", "8l", 0, 0.2531, 0.1681]], "relaxed_in": "r²SCAN", "starting_structure": "a calculated one from the Alexandria database"}, "values": {"mean_charges_e": {"Mo": 1.23, "Ni": 0.35, "Pt": -0.5}, "charges_of_unlike_sites_e": {"Ni1": 0.42, "Ni2": 0.42, "Ni3": 0.24}, "mean_basin_volumes_Å3": {"Mo": 11.8, "Ni": 10.1, "Pt": 16.5}}, "ground_state": {"method": "r²SCAN", "program": "our DFT code", "energy_above_hull_meV_per_atom": 6, "magnetic_order": "ferrimagnetic"}, "run_times": {"this_property": ["Our DFT code, r²SCAN single point with Bader charges (12 atoms, 540 k-points, spin-polarised): 70 s on 16 vCPUs (Intel Xeon)."]}}